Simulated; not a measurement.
{"formula": "Ti6VSb2", "space_group": "P-62m", "property": "magnetic ground state among collinear orders", "method": {"name": "r²SCAN", "program": "dft", "known_error": "On metals with no moment on V to Ni or in an f shell in our tests, it told rightly whether a magnet has a net moment or is an antiferromagnet in 4 of 7, gave moments to 7 of 18 that have no magnetic order, and made weak magnets' moments several times too large. Its competing phases and elements may have used any of our builds. Put on one zero, their energies agreed within 0.13 meV per atom in nine of ten, but about one magnetic run in fifty ended in another state."}, "notes": ["The moments are spins alone, and a site's is that within a sphere whose radius is about 0.4 of its atom's shortest bond.", "A label such as Ti2 counts that element's sites, in the structure's order.", "The values with spin–orbit coupling rest on a further run, with no atom moved and the spins started along c. All the others leave it out.", "r²SCAN can give a metal moments that are too large, or that the real one lacks, and can choose the wrong order."], "caution": "Some of these results are doubtful; see the notes after them.", "structure": {"cell": {"a": 7.303, "c": 3.505}, "sites": [["Ti", "3f", 0.3891, 0, 0], ["Ti", "3g", 0.7573, 0, 0.5], ["V", "1a", 0, 0, 0], ["Sb", "2d", "1/3", "2/3", 0.5]], "relaxed_in": "r²SCAN", "starting_structure": "a calculated one from the Alexandria database"}, "values": {"magnetic_order": "antiferromagnetic", "kind_of_order_is_decided_in_this_method": true, "net_moment_μB_per_formula_unit": 0.0, "site_moments_μB": {"Ti2": [0.51, -0.51]}, "with_spin_orbit": {"sizes_of_spin_moments_μB": {"Ti": {"from": 0.0, "to": 0.51}}}, "without_it_on_the_same_k_points": {"sizes_of_spin_moments_μB": {"Ti": {"from": 0.0, "to": 0.51}}}, "list_of_orders": [{"order": "the ground state's order (spins opposed in all of the Ti2–Ti2 pairs at 3.52 Å)", "energy_meV_per_magnetic_atom": -10.3}, {"order": "parallel spins (0.1 μB on Ti and 0.3 μB on V)", "energy_meV_per_magnetic_atom": 0}, {"order": "spins opposed in all of the Ti1–V pairs at 2.83 Å and 1/3 at 6.35 Å (0.3 μB on only half of the Ti and 0.5 μB on V)", "energy_meV_per_magnetic_atom": 1.1}]}, "ground_state": {"method": "r²SCAN", "program": "dft", "energy_above_hull_meV_per_atom": 63}, "notes_on_the_results": {"notes": ["By their coarse meshes of k-points, the list's energies can be several meV off.", "Spins are parallel out to 3.07 Å, and opposed in all of the Ti2–Ti2 pairs at 3.51 Å and in all at 4.66 Å. The spins form alternating (001) layers, 3.5 Å apart.", "This is the lowest state found from six collinear starts. The list's distances and energies, per magnetic atom, are from rougher runs with fewer k-points, on the structure relaxed from parallel spins. With the two compared states relaxed and with the full k-points, this state lies 12.8 meV per magnetic atom below parallel spins. The list leaves out further states, from +1.4 up. The atoms that count as magnetic here are half of the Ti."]}}